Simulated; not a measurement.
{"material": "amorphous Si₉₂B₈ oxynitride with 91% N", "family": "silicate glasses and oxynitrides", "design": {"base": "Si", "second": "B", "second_percent": 8, "third": null, "third_percent": 0, "fourth": null, "fourth_percent": 0, "nitrogen": 91}, "nominal_atomic_percent": {"B": 3.41, "N": 52.23, "O": 5.17, "Si": 39.2}, "method": "One cell of this glass, which learned potentials quenched from the melt and DFT then relaxed. One cell's values scatter about the glass's. Springs kept the hot anions from pairing. So fast a quench leaves more disorder than a real glass has, and the composition may really crystallise or unmix. VASP then calculated the cells in r²SCAN+rVV10 at one k-point, without spin. A cell counts as relaxed if no force is over 0.15 eV/Å. A learned potential proposes how the ions follow a strain or a field, and directions in which it slides are pinned. That can leave one cell's modulus a fifth too high. The moduli are Voigt's averages, an upper bound. Neighbours are counted within 1.32 times the cation's usual distance to its three nearest anions, and their means are over the cations. The mean bond length averages each kind of bond's median. The formation energy is from the elements' crystals and molecules, whose runs had their own cutoff and k-meshes, with no correction. The electrons' responses are plain r²SCAN's. The spectrum is of independent electrons on a finer mesh, with the empty bands raised by HSE06's shift. Tauc's line is fitted where α is 30,000 to 200,000 per cm, and no gap is given where it ends well below the cells' lowest transitions. The index is at 633 nm, from ε∞ in a finite field, with that spectrum's dispersion.", "check_against_measurements": {"summary": "Against measurements on dense films and bulk glasses of oxides and oxynitrides, this method's mean error, and its root-mean-square error in a change, were: density 1% low and 5% (45 cases); Young's modulus 18% low and 21% (29 cases); index 1% high and 3% (34 cases); dielectric constant κ 3% low and 37% (76 cases); Tauc gap 13% low and 23% (31 cases, and 1 with no value). Over amorphous materials of all sorts, they were 1% high and 2% for 50 bond lengths, and 1% high and 13% for 53 coordination numbers. No formation energy or thermal conductivity was compared.", "properties": {"density": {"bar": "met", "least_change_taken_as_resolved": "12%"}, "Young's modulus": {"bar": "missed, with an error in a change of 21% (23% among films), against a bar of 11% and 64% for predicting no change", "least_change_taken_as_resolved": "26%"}, "refractive index": {"bar": "missed, with an error in a change of 4.1% among films, against a bar of 3.5% and 19% for predicting no change", "least_change_taken_as_resolved": "7%"}, "dielectric constant κ": {"bar": "missed, with an error in a change of 37% (45% among films), against a bar of 15% and 90% for predicting no change", "least_change_taken_as_resolved": "57%"}, "Tauc gap": {"bar": "missed, with an error in a change of 23%, against a bar of 9% and 39% for predicting no change", "least_change_taken_as_resolved": "26%"}, "mean bond length": {"bar": "missed, with an error in a change of 2.7% among films, against a bar of 2% and 22% for predicting no change", "least_change_taken_as_resolved": "4%"}, "mean coordination number": {"bar": "missed, with an error in a change of 13% (15% among films), against a bar of 10% and 69% for predicting no change", "least_change_taken_as_resolved": "17%"}}}, "atoms_in_the_cell": {"B": 3, "N": 53, "O": 5, "Si": 40}, "density_g_per_cm3": 2.867, "youngs_modulus_gpa": 235.072, "mean_coordination": 3.953, "mean_bond_length_angstrom": 1.724, "formation_energy_ev_per_atom": -1.181, "static_dielectric_constant": 7.413, "refractive_index": 1.963, "tauc_gap_ev": 4.486, "bulk_modulus_gpa": 149.188, "shear_modulus_gpa": 94.987, "electronic_dielectric_constant": 3.748, "hse06_gap_between_levels_at_gamma_ev": 4.225, "failures": [], "structure_from_the_learned_potential": {"cubic_cell_side_angstrom": 10.464, "positions_angstrom": {"B": [[7.118, 7.343, 9.799], [9.59, 5.045, 7.331], [5.253, 5.103, 2.527]], "N": [[7.478, 7.198, 2.611], [1.363, 10.003, 2.787], [9.614, 10.061, 8.743], [8.471, 4.569, 3.543], [6.941, 0.206, 8.056], [1.781, 7.221, 2.756], [3.669, 2.777, 1.325], [5.922, 0.323, 5.33], [2.003, 4.102, 3.056], [2.7, 6.391, 5.085], [1.299, 8.464, 6.809], [2.564, 8.63, 8.835], [0.635, 0.046, 5.304], [5.422, 1.18, 1.802], [9.224, 6.427, 7.323], [1.96, 0.66, 8.041], [9.125, 4.043, 6.394], [0.104, 7.478, 9.425], [2.912, 0.239, 0.627], [10.407, 2.694, 4.452], [7.683, 0.954, 0.298], [2.459, 1.719, 4.29], [7.219, 9.615, 2.474], [4.88, 8.064, 2.018], [6.794, 2.456, 6.224], [5.498, 8.206, 4.619], [4.983, 2.645, 4.131], [7.817, 8.691, 10.298], [5.713, 5.627, 3.793], [7.402, 6.488, 5.336], [10.239, 4.764, 8.636], [4.808, 6.357, 6.761], [0.834, 2.013, 1.835], [1.459, 4.316, 0.283], [9.153, 1.323, 6.729], [7.546, 1.913, 3.194], [4.335, 9.145, 7.061], [0.762, 9.996, 0.044], [8.873, 8.996, 6.324], [6.139, 4.003, 1.993], [10.315, 2.055, 9.76], [9.819, 8.474, 1.472], [5.599, 7.474, 9.529], [7.913, 6.23, 9.772], [0.481, 5.338, 4.8], [3.053, 4.04, 5.812], [4.194, 1.75, 6.812], [0.043, 8.079, 4.308], [5.253, 9.991, 10.308], [8.914, 3.335, 0.982], [3.94, 5.477, 1.909], [2.18, 5.907, 8.026], [3.074, 7.848, 0.526]], "O": [[7.942, 2.842, 8.682], [6.807, 7.952, 7.363], [4.311, 1.775, 9.374], [2.295, 3.277, 8.389], [3.272, 9.723, 4.807]], "Si": [[3.724, 2.529, 5.293], [4.992, 2.711, 2.366], [5.258, 7.721, 7.831], [1.319, 2.6, 3.358], [9.817, 8.895, 10.141], [1.461, 4.563, 8.966], [8.163, 8.418, 1.656], [5.646, 6.595, 5.222], [6.856, 10.204, 9.782], [1.43, 0.495, 1.388], [8.547, 10.285, 7.432], [8.579, 2.273, 10.09], [4.797, 9.498, 5.412], [4.359, 1.078, 0.44], [6.437, 1.86, 4.603], [2.389, 9.225, 10.372], [2.617, 9.525, 7.443], [7.798, 3.498, 2.355], [1.21, 6.851, 4.369], [8.109, 7.428, 6.531], [2.143, 4.796, 4.592], [3.221, 5.677, 6.607], [8.213, 2.775, 7.073], [7.453, 5.928, 3.733], [0.568, 8.478, 2.683], [4.782, 8.381, 0.304], [0.027, 8.953, 5.762], [0.49, 0.619, 9.076], [9.649, 4.252, 4.764], [6.172, 8.332, 3.044], [3.366, 7.124, 2.026], [5.874, 1.104, 6.894], [9.398, 6.252, 9.076], [2.804, 4.197, 1.478], [7.036, 0.753, 1.951], [3.183, 1.925, 8.215], [0.204, 3.111, 0.641], [2.03, 0.09, 4.259], [1.42, 7.483, 8.281], [10.247, 1.427, 5.509]]}}, "structure_relaxed_by_dft": {"cubic_cell_side_angstrom": 10.464, "positions_angstrom": {"B": [[7.121, 7.318, 9.811], [9.587, 5.046, 7.325], [5.257, 5.118, 2.522]], "N": [[7.488, 7.201, 2.616], [1.373, 10.002, 2.782], [9.608, 10.052, 8.756], [8.477, 4.573, 3.534], [6.936, 0.21, 8.055], [1.779, 7.228, 2.76], [3.675, 2.784, 1.32], [5.902, 0.328, 5.319], [1.99, 4.102, 3.053], [2.698, 6.39, 5.083], [1.293, 8.459, 6.814], [2.593, 8.613, 8.828], [0.623, 0.049, 5.298], [5.432, 1.198, 1.786], [9.219, 6.432, 7.331], [1.966, 0.643, 8.037], [9.121, 4.048, 6.392], [0.121, 7.465, 9.437], [2.902, 0.269, 0.595], [10.407, 2.701, 4.455], [7.68, 0.952, 0.295], [2.46, 1.717, 4.282], [7.218, 9.617, 2.468], [4.887, 8.052, 2.024], [6.802, 2.447, 6.218], [5.494, 8.208, 4.621], [4.984, 2.653, 4.127], [7.818, 8.686, 10.296], [5.716, 5.63, 3.793], [7.404, 6.497, 5.333], [10.245, 4.759, 8.629], [4.808, 6.353, 6.764], [0.822, 2.006, 1.829], [1.462, 4.315, 0.279], [9.16, 1.331, 6.75], [7.547, 1.918, 3.19], [4.346, 9.14, 7.065], [0.768, 9.98, 0.041], [8.867, 9.004, 6.323], [6.143, 4.015, 1.992], [10.312, 2.045, 9.762], [9.816, 8.488, 1.468], [5.605, 7.469, 9.536], [7.919, 6.214, 9.783], [0.476, 5.348, 4.81], [3.048, 4.036, 5.806], [4.193, 1.752, 6.806], [0.041, 8.085, 4.308], [5.251, 9.99, 10.318], [8.914, 3.333, 0.976], [3.935, 5.482, 1.919], [2.178, 5.892, 8.02], [3.072, 7.873, 0.544]], "O": [[7.94, 2.84, 8.685], [6.809, 7.953, 7.369], [4.32, 1.776, 9.365], [2.29, 3.261, 8.389], [3.25, 9.716, 4.847]], "Si": [[3.721, 2.528, 5.285], [5.0, 2.719, 2.366], [5.26, 7.716, 7.839], [1.312, 2.594, 3.351], [9.823, 8.88, 10.137], [1.46, 4.553, 8.962], [8.161, 8.418, 1.651], [5.643, 6.596, 5.223], [6.852, 10.198, 9.78], [1.431, 0.494, 1.385], [8.546, 10.287, 7.44], [8.576, 2.268, 10.09], [4.792, 9.494, 5.418], [4.355, 1.1, 0.44], [6.436, 1.855, 4.599], [2.399, 9.238, 10.352], [2.624, 9.514, 7.434], [7.797, 3.504, 2.349], [1.208, 6.857, 4.373], [8.107, 7.433, 6.533], [2.13, 4.795, 4.593], [3.225, 5.665, 6.601], [8.211, 2.779, 7.074], [7.457, 5.928, 3.735], [0.568, 8.482, 2.682], [4.788, 8.382, 0.312], [0.026, 8.957, 5.766], [0.489, 0.612, 9.074], [9.647, 4.258, 4.762], [6.175, 8.334, 3.049], [3.36, 7.128, 2.032], [5.871, 1.102, 6.892], [9.403, 6.248, 9.081], [2.8, 4.201, 1.482], [7.041, 0.759, 1.947], [3.185, 1.913, 8.204], [0.202, 3.112, 0.632], [2.022, 0.092, 4.262], [1.429, 7.472, 8.286], [10.23, 1.428, 5.509]]}}, "run_times": ["melt and quench on the learned potential PET-MAD-S 1.6, 2 runs (101 atoms): 3,830 to 3,901 s each on 4 vCPUs (AMD EPYC).", "r²SCAN+rVV10 relaxation in VASP, 6 runs (99 to 103 atoms): 183 to 638 s each on 16 vCPUs (AMD EPYC, Intel Xeon).", "r²SCAN response to a field in VASP, 3 runs (99 to 103 atoms): 430 to 1,453 s each on 16 vCPUs (AMD EPYC, Intel Xeon).", "r²SCAN+rVV10 force constants in VASP, 3 runs (99 to 103 atoms): 530 to 548 s each on 16 vCPUs (AMD EPYC).", "r²SCAN+rVV10 elastic constants in VASP, 6 runs (99 to 103 atoms): 567 to 1,133 s each on 16 vCPUs (AMD EPYC).", "HSE06 levels in VASP, 4 runs (99 to 103 atoms): 83 to 512 s each on 16 vCPUs (AMD EPYC, Intel Xeon).", "r²SCAN optical spectrum in VASP, 4 runs (99 to 103 atoms): 350 to 686 s each on 16 vCPUs (AMD EPYC, Intel Xeon).", "melt and quench on the learned potential PET-MAD-S 1.6 (with VASP's single points, to correct its pressure), 4 runs (99 to 103 atoms): 4,778 to 8,106 s each on 4 vCPUs (AMD EPYC, Intel Xeon).", "r²SCAN response to a field in VASP, with no result: 245 s on 16 vCPUs (AMD EPYC)."]}